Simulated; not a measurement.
{"formula": "Sr3Ca4Mg", "space_group": "P4/mmm", "property": "orbital make-up of the electronic states", "method": {"name": "r²SCAN, with Löwdin's projections of the states", "program": "our DFT code", "known_error": "In our tests on 61 crystals, our DFT code and VASP agreed within 0.05 eV on a centre and 1 point on a share nine times in ten, but another choice of orbitals often changes a share by 10 to 60% of itself, and typically moves a centre by 0.1 eV, or by 0.3 for an early metal's d and 0.7 for a metal's p."}, "notes": ["Our DFT code projects the states on free atoms' orbitals, made orthogonal by Löwdin's method, and our own script averages over energy, so counts and shares are approximate.", "Densities of states are of both spins, and are converged to about 5%, except beside narrow peaks and in dips. Those at the Fermi level are averaged over about 0.1 eV, so beside a steep edge they take in its tail.", "The rest of the states lies in shells that aren't named, such as most elements' outer s, or in no orbital, as between the atoms. Most metals' empty p shells aren't projected on, so their neighbours' counts and shares take in part of that weight.", "The empty d shells of Sr and Ca are projected on for the shares, and not for the counts.", "The d shells of Sr and Ca are wide enough to take in part of the neighbours' states, so their weight at the Fermi level can be too high."], "structure": {"cell": {"a": 4.12, "c": 21.231}, "sites": [["Sr", "1a", 0, 0, 0], ["Sr", "2g", 0, 0, 0.2745], ["Ca", "2h", 0.5, 0.5, 0.1369], ["Ca", "2h", 0.5, 0.5, 0.4111], ["Mg", "1b", 0, 0, 0.5]], "relaxed_in": "r²SCAN", "starting_structure": "a calculated one from the Alexandria database"}, "values": {"states_at_the_fermi_level_per_eV_per_atom": 1.13, "mean_states_per_eV_per_atom_in_ranges_from_the_fermi_level": {"−1.5 to 0 eV": 0.77, "−0.3 to 0 eV": 1.04, "0 to 0.3 eV": 1.07, "0 to 1.5 eV": 1.45}, "shares_at_the_fermi_level_percent": {"Sr 4d": 36, "Ca 3d": 33, "the rest": 31}, "states_at_the_fermi_level_per_eV_per_atom_of_its_element": {"Sr 4d": 1.07, "Ca 3d": 0.76}}, "ground_state": {"method": "r²SCAN", "program": "our DFT code", "energy_above_hull_meV_per_atom": 33, "magnetic_order": "none"}, "notes_on_the_results": {"notes": ["This analysis names no shell of its elements.", "Within 1.5 eV of the Fermi level the density of states, per eV and atom and averaged over about 0.1 eV, is highest (1.97) at +1.10 eV. Within 1.5 eV of the Fermi level it is lowest (0.55) at the lower end of that range."]}, "run_times": {"this_property": ["Our DFT code, r²SCAN single point with density of states (8 atoms, 243 k-points, 1,024-point k-mesh for the density of states): 20 s on 16 vCPUs (AMD EPYC)."]}}